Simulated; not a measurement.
{"formula": "K2VCl4F2", "space_group": "C2/m", "property": "magnetic ground state among collinear orders", "method": {"name": "r²SCAN+U+rVV10 (U = 1 eV on V)", "program": "dft", "known_error": "On oxides and halides with a U in our tests, it told rightly whether a magnet has a net moment or is an antiferromagnet in 158 of 184, missed measured ordered moments by 0.3 μB on average, and gave an order to 10 of 11 that really have none. Its competing phases and elements may have used any of our builds. Put on one zero, their energies agreed within 0.13 meV per atom in nine of ten, but about one magnetic run in fifty ended in another state."}, "notes": ["The moments are spins alone, and a site's is that within a sphere whose radius is about 0.4 of its atom's shortest bond.", "In our tests on five chlorides and bromides, the gap in r²SCAN with a U was up to 1.5 eV too narrow. We have tested no fluoride, whose gap may be several eV too narrow.", "A U can give moments to a compound with one d electron that really has none, as it does the metal SrVO₃, and VO₂, whose ions really pair."], "caution": "Some of these results are doubtful; see the notes after them.", "structure": {"cell": {"a": 10.839, "b": 6.927, "c": 6.856, "beta": 129.04}, "sites": [["K", "4i", 0.2509, 0, 0.7885], ["V", "2a", 0, 0, 0], ["Cl", "8j", 0.0263, 0.2401, 0.2664], ["F", "4i", 0.2084, 0, 0.1664]], "relaxed_in": "r²SCAN+U+rVV10 (U = 1 eV on V)", "starting_structure": "a calculated one, made by putting other elements into a structure from the Materials Project or the Crystallography Open Database and relaxing it with the learned potential PET-OMat"}, "values": {"magnetic_order": "antiferromagnetic", "kind_of_order_is_decided_in_this_method": true, "net_moment_μB_per_formula_unit": 0.0, "site_moments_μB": {"V": [0.74, -0.74], "F": [0.03, -0.03]}, "list_of_orders": [{"order": "the ground state's order (spins opposed in half of the V–V pairs at 6.43 Å, half at 6.45 Å and all at 6.86 Å)", "energy_meV_per_magnetic_atom": -1.2}, {"order": "spins opposed in half of the V–V pairs at 6.43 Å, half at 6.45 Å and none at 6.86 Å", "energy_meV_per_magnetic_atom": -0.7}, {"order": "spins opposed in none of the V–V pairs at 6.43 Å, all at 6.45 Å and all at 6.86 Å", "energy_meV_per_magnetic_atom": -0.5}, {"order": "spins opposed in all of the V–V pairs at 6.43 Å, none at 6.45 Å and all at 6.86 Å", "energy_meV_per_magnetic_atom": -0.5}, {"order": "parallel spins", "energy_meV_per_magnetic_atom": 0}]}, "ground_state": {"method": "r²SCAN+U+rVV10", "program": "dft", "energy_above_hull_meV_per_atom": 0}, "notes_on_the_results": {"notes": ["By their coarse meshes of k-points, the list's energies can be several meV off.", "Spins are opposed in half of the V–V pairs at 6.43 Å and in half at 6.45 Å. The spins form alternating (1 1 −1) layers, 4.9 Å apart. With its spins parallel, the net moment is 1.00 μB per formula unit, which counts the spin outside the spheres too.", "This is the lowest state found from 11 collinear starts. The list's distances and energies, per V, are from rougher runs with fewer k-points, on the structure relaxed from parallel spins. With the full k-points, and relaxed only where that promised a gain, this state lies 1.2 meV per V below parallel spins. Relaxing this order promised next to no gain, so its structure is the one to which the parallel start relaxed. The list leaves out further states, from 0.0 up.", "The electrons with a U may settle in several states, and this is the lowest that a search found in this cell."]}}